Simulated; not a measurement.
{"formula": "CdS", "space_group": "F-43m", "property": "sound speeds, the Debye temperature, and rough estimates of the thermal conductivity", "method": {"name": "Christoffel's equation for sound, starting from the crystal as relaxed in AM05", "program": "VASP 6.6.1", "run_in": "AM05", "by_quantity": ["Debye temperature, longitudinal speed of sound, transverse speed of sound: AM05, from the elastic constants"], "in_general": "The elastic constants, from strained cells in the ground state's own method, give the speeds and the Debye temperature. Cahill's model gives the conductivity of a glass, and Slack's formula a rough one for the crystal, with no scattering calculated and the anharmonicity guessed from Poisson's ratio. In our test on 51 measured crystals, with r²SCAN's elastic constants, Slack's was typically off by a factor of 2.6, either way. The ground state's own program gives the stresses. Our own scripts fit the elastic constants to them, and apply the published formulas."}, "values": {"longitudinal_sound_speed_of_a_polycrystal_in_km/s": 4.16, "shear_sound_speed_of_a_polycrystal_in_km/s": 1.98, "Debye_mean_of_the_sound_speeds_in_km/s": 2.2, "highest_sound_speed_in_any_direction_in_km/s": 4.45, "lowest_sound_speed_in_any_direction_in_km/s": 1.49, "acoustic_impedance_of_a_polycrystal_in_MRayl": 20.0, "Debye_temperature_from_the_elastic_constants_in_K": 224, "least_lattice_thermal_conductivity_at_300_K_by_Cahill's_model_in_W/(m_K)": 0.5, "lattice_thermal_conductivity_at_300_K_by_Slack's_formula_in_W/(m_K)": 3.2}, "structure": {"cell": {"a": 5.844}, "sites": [["Cd", "4a", 0, 0, 0], ["S", "4c", 0.25, 0.25, 0.25]], "relaxed_in": "AM05", "starting_structure": "a measured one from the Crystallography Open Database"}, "notes_on_the_results": {"notes": ["Sound, from the elastic constants by VASP's AM05: in a polycrystal 4.16 km/s lengthwise and 1.98 in shear, from a bulk modulus of 58.2 GPa, a shear modulus of 18.9 GPa and a density of 4.81 g/cm³. Its acoustic impedance is 20.0 MRayl.", "The three waves' speeds in km/s are 3.88, 2.40 and 2.40 along a. Over all directions they range from 1.49 to 4.45.", "Debye temperature: 224 K, from a mean speed of 2.20 km/s, which is over the single crystal's directions and weights the slowest waves most.", "Cahill's model gives 0.50 W/(m K) at 300 K for the conductivity that its lattice would have as a glass, which is roughly the least that it could have.", "Slack's formula gives 3.2 W/(m K) at 300 K, for 2 atoms in the primitive cell and a Grüneisen parameter of 2.16, which is only guessed from Poisson's ratio, 0.35. No scattering of phonons was calculated."]}, "run_times": {"this_calculation": ["The learned potential PET-OMat, finite-difference Hessian to precondition DFT's relaxation, 2 runs (2 atoms): 9 s each on 4 vCPUs (AMD EPYC).", "VASP, AM05 relaxation in a fixed cell for the elastic constants, 2 runs (2 atoms, 7×7×7 k-mesh, 3 steps): 28 to 32 s each on 16 vCPUs (AMD EPYC).", "Together these used 17 vCPU-minutes."]}}